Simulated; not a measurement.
{"formula": "CsHoMnCl6", "space_group": "P312", "property": "electric field gradients and quadrupole couplings", "method": {"name": "r²SCAN+U+rVV10 (U = 1.7 eV on Mn)", "program": "our DFT code", "known_error": "In our tests on 74 crystals, none a known magnet or with a U, 83 quadrupole couplings lay typically 10% from the measured ones, but small ones can be far off, and in four salts with nearly degenerate d orbitals Fe's Mössbauer splittings were mostly 1.6 to 3 times too large."}, "notes": ["The gradients are for atoms at rest. Vzz is the tensor's principal value of largest size. A coupling is the size of eQVzz/h, for the isotope's tabulated quadrupole moment Q (Stone, IAEA, INDC(NDS)-0833, 2021).", "The gradients are those of the magnetic state, whose order, uneven filling of the orbitals or slight distortion can give a site a gradient or an asymmetry that the structure's symmetry forbids. Where it makes a site's atoms differ, the largest is given. An NQR line leaves out the hyperfine field of that order, which would split it.", "Any hyperfine field from the 4f moments of Ho is left out.", "The remaining notes are on the crystal's structure and ground state.", "Ho is calculated as trivalent, with its 4f electrons held in the core, so their moment and levels are left out. Its PAW file is pslibrary's, regenerated with an added f projector that was set by agreement with VASP.", "In our tests on five chlorides and bromides, the gap in r²SCAN with a U was up to 1.5 eV too narrow.", "r²SCAN+U+rVV10 can choose the wrong magnetic order, or give one to a crystal that really has none."], "caution": "The crystal's structure or ground state is in some doubt; see the notes after the results.", "structure": {"cell": {"a": 6.705, "c": 7.647}, "sites": [["Cs", "1a", 0, 0, 0], ["Ho", "1d", "1/3", "2/3", 0.5], ["Mn", "1f", "2/3", "1/3", 0.5], ["Cl", "6l", 0.3783, 0.0084, 0.3053]], "relaxed_in": "r²SCAN+U+rVV10 (U = 1.7 eV on Mn)", "starting_structure": "a calculated one from the Alexandria database"}, "values": {"sites": {"Cs": {"Vzz_1e21_V_per_m2": -5.44, "asymmetry": 0.0, "isotope": "133Cs", "quadrupole_coupling_size_MHz": 0.451, "highest_NQR_line_MHz": 0.097}, "Ho": {"Vzz_1e21_V_per_m2": null}, "Mn": {"Vzz_1e21_V_per_m2": -0.34, "asymmetry": 0.0, "isotope": "55Mn", "quadrupole_coupling_size_MHz": 2.7, "highest_NQR_line_MHz": 0.809}, "Cl": {"Vzz_1e21_V_per_m2": -4.43, "asymmetry": 0.6, "Vzz_axis": "at 88° to its shortest bond (to Mn)", "isotope": "35Cl", "quadrupole_coupling_size_MHz": 8.74, "highest_NQR_line_MHz": 4.63}}}, "ground_state": {"method": "r²SCAN+U+rVV10", "program": "our DFT code", "energy_above_hull_meV_per_atom": 41, "magnetic_order_without_4f_moments": "ferromagnetic", "kind_of_order_is_decided_in_this_method": false}, "notes_on_the_results": {"notes": ["In 10²¹ V/m², Vzz comes out as +0.68 (asymmetry 0.00) at Ho. That isn't given as a value, since the 4f electrons are frozen as a round shell, which leaves out their own gradient.", "By Löwdin's projections, Cl's p orbital along the axis of Vzz holds 1.90 electrons, and the two across it 1.82 each on average. These counts move charge from anions to cations, so they compare only between sites with like neighbours, and to about 0.03 electron. In our tests an imbalance of under 0.2 electron followed the gradient poorly.", "The remaining notes are on the crystal's structure and ground state.", "The magnetic order is undecided, since the lowest states are too close to rank with confidence.", "The gap depends on the order: in r²SCAN+U+rVV10 and on the same k-points, another state, with opposed spins and no net moment, has a gap that is 0.07 eV wider."]}, "run_times": {"this_property": ["Our DFT code, r²SCAN+U+rVV10 single point with electric field gradients (9 atoms, 192 k-points, spin-polarised): 14 s on 16 vCPUs (AMD EPYC).", "Our DFT code, r²SCAN+U+rVV10 single point (9 atoms, 192 k-points, spin-polarised): 18 s on 16 vCPUs (AMD EPYC).", "Together these used 8.5 vCPU-minutes."]}}